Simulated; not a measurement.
{"subject": "Diffusion of one Hf adatom on Ir(110)", "series": ["Adatoms on Ir(110), in which the adatom changes", "Hf adatoms on metals' fcc (110) faces, in which the substrate's metal changes"], "substrate": "The cell has Ir₈₄ and one adatom, in 10.83 × 11.49 Å at 90°, and is 23.6 Å high. It was cut from the fcc crystal (a = 3.830 Å in PBEsol), with close-packed rows along x, and its lowest 36 atoms are held. The clean slab was relaxed in each semilocal method, also from one random shake, which found nothing lower by over 0.02 eV. No other reconstruction was tried, whatever the real face does.", "method": {"PBEsol": "Plane-wave PAW in the DFT code, with a cutoff of 420 eV (the middle of a smooth one), 3 × 3 k-points centred on Γ, Gaussian smearing of 0.15 eV extrapolated to zero, and a dipole correction. Sites and saddles were run without spin, unless a test of each found a lower magnetic state. Each site and saddle is converged to 0.03 eV/Å on DFT's own forces, and each saddle's DFT curvature along its path is negative or nearly zero, unless a doubt says otherwise. Forces had an SCF tolerance of 1e-6 eV an atom, which is looser than the default. Each energy had the default, and the program's search for lower electronic states. In a magnetic slab that search keeps the order of the slab's moments.", "r²SCAN+rVV10": "Converged in the same way at its own lattice constant (+0.1%), with a cutoff of 570 eV. Its points began at PBEsol's, and it had no search of its own for other sites or paths.", "RPBE": "Converged in the same way at its own lattice constant (+1.5%), with a cutoff of 420 eV. Its points began at PBEsol's, and it had no search of its own for other sites or paths.", "search": "The learned potential PET-MAD-S v1.6.0, corrected to this case's 22 PBEsol points, proposed the structures. From 9 unlike places it found 1 site and traced 2 paths between sites, and 2 exchanges with one surface atom, of which DFT followed the lowest if it came within about 0.6 eV of the hops. Every energy here is DFT's, but which sites a saddle joins, and the stability of each point in other directions, rest on that corrected potential.", "left_out": "The energies have no zero-point or thermal part, and no spin–orbit coupling. The cell is neutral, and the surface has no defects but those named."}, "known_errors": ["Against 87 measured barriers on flat faces, mostly of metals, r²SCAN+rVV10's median error is 26% (0.08 eV), more often too high than too low, which misses our mark of 20%. Between cases that share an adatom or a substrate and differ by over 0.1 eV, it has the right order in 169 of 186 pairs, with a mean error of 47% of the mean difference. The measurements have errors too, and those of different laboratories sometimes differ severalfold. On the 67 that all three have, the median errors are 25% in r²SCAN+rVV10, 26% in PBEsol and 19% in RPBE.", "Against 26 measured adsorption energies of metal atoms, nearly all on metals, r²SCAN+rVV10's median error is 26% (0.53 eV; always guessing the measured median gives 15%), and it binds too strongly in 21. That misses our mark of 10%.", "A harder search from other starts, begun on another potential, was made for 24 random cases of this sort. It changed none of 31 barriers by over 0.03 eV, and 2 more had a value in only one of the searches. Rearranged structures are only met by chance, and it met one over 0.1 eV below the usual search's lowest in 1 of those cases. In one its lowest site was 1.6 eV (20%) higher.", "In 15 random cases on flat metals, two more layers with a finer k-mesh and more vacuum changed barriers by a mean of 0.01 eV (2% of their mean size) and at most 0.03 eV, and adsorption energies by a mean of 0.04 eV (1% or less of their mean size) and at most 0.14 eV. In 1 case the larger cell gave no barrier. In one more the two cells' lowest sites were unlike structures, 2.8 eV apart.", "In 11 random cases on flat metals, a wider cell changed barriers by a mean of 0.01 eV (3% of their mean size) and at most 0.07 eV, and adsorption energies by a mean of 0.04 eV (1% of their mean size) and at most 0.11 eV. In one more the two cells' lowest sites were unlike structures, 1.1 eV apart."], "meanings": "An adsorption energy is from the clean slab and the free atom, and is negative where the atom binds. A barrier for hopping is the highest saddle on the lowest route that was found from the adatom's lowest site to a copy of it, less that site's energy. A structure counts as rearranged, and not as a site, if an atom of the slab has left its place, or if the adatom lies over 2 Å below where it would touch the slab from above (by covalent radii). In an exchange the adatom takes a surface atom's place, and that atom becomes the adatom. Its barrier also counts from the lowest site.", "doubts": ["Some of these results are doubtful; see the notes after them."], "energies_eV": {"barrier for hopping, in the easiest direction": {"PBEsol": 0.636, "r²SCAN+rVV10": 0.65, "RPBE": 0.595}, "barrier for hopping, in any other direction": {"PBEsol": 1.926, "r²SCAN+rVV10": 1.972, "RPBE": 1.715}, "barrier for exchange with a surface atom": {"PBEsol": 0.961, "r²SCAN+rVV10": 0.916, "RPBE": 0.853}, "adsorption energy": {"PBEsol": -9.281, "r²SCAN+rVV10": -9.03, "RPBE": -7.888}}, "agreement_between_methods": ["The barrier for hopping spans 0.055 eV among these 3 methods, or 9% of their mean size.", "The adsorption energy spans 1.393 eV among these 3 methods, or 16% of their mean size.", "Of the easiest hop and exchange, the easiest hop is lower in PBEsol, r²SCAN+rVV10 and RPBE.", "They agree on the sign of each energy that more than one of them gives."], "rates_per_second": {"about": "At 25, 100, 250 and 400 °C, for crossing one copy of that saddle from the site that its barrier counts from, by transition-state theory with no tunnelling or recrossing. Every method takes PBEsol's prefactors, which treat the adatom alone, on a held slab, as a quantum harmonic oscillator. The prefactors haven't been checked against measurements, and an error of 0.1 eV in a barrier changes a rate 49-fold at 25 °C and 5.6-fold at 400 °C.", "hopping, in the easiest direction": {"prefactor": "1.4e12, 1.4e12, 1.4e12, 1.4e12 (from vibrations of 1.9, 2.9 and 4.8 THz at the site, and 4.2 and 4.4 THz across the saddle)", "PBEsol": "2.5e1, 3.7e3, 1.1e6, 2.5e7", "r²SCAN+rVV10": "1.5e1, 2.4e3, 7.8e5, 1.9e7", "RPBE": "1.2e2, 1.3e4, 2.6e6, 5.0e7", "fastest_over_slowest": "8.5, 5.5, 3.4, 2.6"}, "hopping, in any other direction": {"prefactor": "1.5e12, 1.6e12, 1.6e12, 1.6e12 (from vibrations of 1.9, 2.9 and 4.8 THz at the site, and 3.1 and 5.4 THz across the saddle)", "PBEsol": "4.3e-21, 1.5e-14, 4.3e-7, 5.9e-3", "r²SCAN+rVV10": "7.2e-22, 3.6e-15, 1.6e-7, 2.7e-3", "RPBE": "1.6e-17, 1.1e-11, 4.7e-5, 2.2e-1", "fastest_over_slowest": "2.2e4, 3.0e3, 3.0e2, 84"}, "exchange with a surface atom": {"prefactor": "1.4e12, 1.4e12, 1.4e12, 1.4e12 (assumed to be that for hopping in the easiest direction, so these rates may be tenfold off or more)", "PBEsol": "8.1e-5, 1.5e-1, 7.9e2, 9.1e4", "r²SCAN+rVV10": "4.7e-4, 6.0e-1, 2.1e3, 2.0e5", "RPBE": "5.4e-3, 4.3e0, 8.6e3, 5.8e5", "fastest_over_slowest": "67, 29, 11, 6.4"}}, "routes_in_PBEsol": {"barrier for hopping, in the easiest direction": "The route runs along the close-packed rows. On the corrected potential the route has 1 move, of 2.7 Å, and advances by (-2.7, 0.0) Å.", "barrier for hopping, in any other direction": "The route runs across the close-packed rows. On the corrected potential the route has 1 move, of 3.8 Å, and advances by (0.0, -3.8) Å.", "barrier for exchange with a surface atom": "On the corrected potential the Ir atom that is pushed out ends 4.8 Å from where the adatom was, across the close-packed rows."}, "sites_and_saddles_in_PBEsol": {"lowest site": {"place": "a hollow of the trough", "nearest_neighbours_A": "1 Ir at 2.57, 4 Ir at 2.69", "height_over_the_clean_slab's_outermost_atom_A": 1.37, "most_displaced_atom_of_the_slab": "Ir, by 0.06 Å", "adatom's_Bader_charge_e": 1.45, "adatom's_Hirshfeld_moment_muB": 0.0, "change_in_the_work_function_eV": -0.64, "atoms_around_the_adatom_A": "Hf 0.00 0.00 0.00; Ir 0.00 0.00 -2.57; Ir 1.37 -1.91 -1.32; Ir 1.37 1.91 -1.32; Ir -1.37 -1.91 -1.32; Ir -1.37 1.91 -1.32; Ir 2.72 0.00 -2.53; Ir -2.72 0.00 -2.53"}, "saddle of the hop in the easiest direction": {"energy_over_the_lowest_site_eV": 0.636, "place": "a long bridge, in the trough", "nearest_neighbours_A": "2 Ir at 2.45, 2 Ir at 2.80", "height_over_the_clean_slab's_outermost_atom_A": 1.33, "most_displaced_atom_of_the_slab": "Ir, by 0.15 Å", "adatom's_Bader_charge_e": 1.43, "adatom's_Hirshfeld_moment_muB": 0.0, "change_in_the_work_function_eV": -0.69, "adatom's_rough_share_of_the_motion_along_the_path": 0.97, "atoms_around_the_adatom_A": "Hf 0.00 0.00 0.00; Ir 0.00 -2.06 -1.32; Ir 0.00 2.06 -1.32; Ir -1.37 0.00 -2.44; Ir 1.37 0.00 -2.44; Ir -2.72 1.94 -1.29; Ir -2.72 -1.94 -1.29; Ir 2.72 -1.94 -1.29; Ir 2.72 1.94 -1.29"}, "saddle of the hop in another direction": {"energy_over_the_lowest_site_eV": 1.926, "place": "a short bridge, on a row", "nearest_neighbours_A": "2 Ir at 2.38", "height_over_the_clean_slab's_outermost_atom_A": 1.95, "most_displaced_atom_of_the_slab": "Ir, by 0.11 Å", "adatom's_Bader_charge_e": 1.14, "adatom's_Hirshfeld_moment_muB": 0.0, "change_in_the_work_function_eV": -0.91, "adatom's_rough_share_of_the_motion_along_the_path": 0.99, "atoms_around_the_adatom_A": "Hf 0.00 0.00 0.00; Ir 1.44 0.00 -1.89; Ir -1.44 0.00 -1.89; Ir 0.00 1.91 -3.13; Ir 0.00 -1.92 -3.13; Ir 1.35 3.84 -1.95; Ir -1.35 3.84 -1.95; Ir 1.35 -3.84 -1.95; Ir -1.35 -3.84 -1.95; Ir 4.07 0.00 -1.96; Ir -4.07 0.00 -1.96"}, "saddle of the exchange": {"energy_over_the_lowest_site_eV": 0.961, "nearest_neighbours_A": "1 Ir at 2.47, 1 Ir at 2.57, 2 Ir at 2.64", "height_over_the_clean_slab's_outermost_atom_A": 1.03, "most_displaced_atom_of_the_slab": "Ir, by 0.97 Å, with its neighbours 1 Hf at 2.47, 2 Ir at 2.52 Å", "adatom's_Bader_charge_e": 1.49, "adatom's_Hirshfeld_moment_muB": 0.0, "change_in_the_work_function_eV": -0.35, "adatom's_rough_share_of_the_motion_along_the_path": 0.13, "atoms_around_the_adatom_A": "Hf 0.00 0.00 0.00; Ir 0.00 -2.41 -0.55; Ir 0.00 2.36 -1.01; Ir -1.37 0.35 -2.23; Ir 1.38 0.35 -2.23; Ir -2.59 -1.60 -0.98; Ir 2.60 -1.60 -0.98; Ir -2.71 2.27 -1.00; Ir 2.71 2.27 -1.00; Ir 0.00 -1.57 -3.60"}, "end of the exchange": {"nearest_neighbours_A": "1 Ir at 2.68, 1 Ir at 2.70, 1 Ir at 2.75, 1 Ir at 2.76, 1 Ir at 2.78, 1 Ir at 2.79, 2 Ir at 2.87", "height_over_the_clean_slab's_outermost_atom_A": 0.3, "most_displaced_atom_of_the_slab": "Ir, by 2.80 Å, with its neighbours 1 Ir at 2.53, 1 Ir at 2.55, 1 Ir at 2.56, 1 Hf at 2.68, 1 Ir at 2.75 Å", "place": "in the place of the atom that it pushed out", "adatom's_Bader_charge_e": 1.69, "adatom's_Hirshfeld_moment_muB": 0.0, "change_in_the_work_function_eV": -0.22, "atoms_around_the_adatom_A": "Hf 0.00 0.00 0.00; Ir 1.66 -1.85 1.00; Ir -1.32 -1.83 -1.48; Ir -1.29 1.94 -1.46; Ir -2.74 0.06 -0.30; Ir 1.42 -1.84 -1.54; Ir 1.42 1.92 -1.43; Ir 2.86 0.01 -0.24; Ir 0.07 0.05 -2.87; Ir 0.07 -3.71 -0.25; Ir 0.07 3.86 -0.30; Ir -2.64 0.06 -2.91; Ir 2.78 0.06 -2.90"}}, "clean_surface": {"work_function_eV": {"PBEsol": 5.07, "r²SCAN+rVV10": 5.05, "RPBE": 4.83}, "top_layer's_d_band_centre_from_the_Fermi_level_eV": {"PBEsol": {"Ir": -2.09}}, "largest_Hirshfeld_moment_of_an_atom_muB": {"PBEsol": 0.0, "r²SCAN+rVV10": 0.41, "RPBE": 0.0}}, "free_atom": {"moment_muB": {"PBEsol": 2.0, "r²SCAN+rVV10": 2.0, "RPBE": 2.0}}, "notes_on_the_results": {"doubts": ["For the lowest site, saddle of the hop in the easiest direction, saddle of the hop in another direction, saddle of the exchange and clean slab, the program warned in r²SCAN+rVV10 that it couldn't confirm the electronic state as the lowest.", "The clean slab is magnetic in r²SCAN+rVV10 (up to 0.41 μB on an atom), but not in PBEsol and RPBE. That magnetism may be an error of the functional, which its values then carry."]}, "run_times": ["r²SCAN+rVV10 relaxation of a bulk metal in the DFT code (1 atoms): 12 s on 8 vCPUs (AMD EPYC).", "r²SCAN+rVV10 relaxation of a clean slab (84 atoms): 2,723 s on 16 vCPUs (AMD EPYC).", "PBEsol relaxation of a bulk metal in the DFT code (1 atoms): 8 s on 8 vCPUs (AMD EPYC).", "PBEsol relaxation of a clean slab, 2 runs (84 atoms): 101 to 340 s each on 16 vCPUs (AMD EPYC).", "search for sites and paths on the learned potential PET-MAD-S v1.6.0 (85 atoms): 125 s on 8 vCPUs (Intel Xeon).", "PBEsol single points that steer the search in the DFT code, 5 runs (85 atoms): 12 to 21 s each on one H100.", "search for sites and paths on the learned potential PET-MAD-S v1.6.0, corrected to the DFT points so far, 3 runs (85 atoms): 222 to 786 s each on 8 vCPUs (AMD EPYC, Intel Xeon).", "PBEsol points that settle a minimum, and its search for lower states, in the DFT code, 2 runs (85 atoms): 36 to 37 s each on one H100.", "PBEsol points that settle a saddle, and its search for lower states, in the DFT code, 3 runs (85 atoms): 46 to 53 s each on one H100.", "PBEsol single point of a clean slab, with the search for lower states, in the DFT code (84 atoms): 331 s on 16 vCPUs (AMD EPYC).", "PBEsol states of a free atom in the DFT code (1 atoms): 22 s on 8 vCPUs (AMD EPYC).", "PBEsol single points for the adatom's vibrations in the DFT code, 3 runs (85 atoms): 20 to 25 s each on one H100.", "r²SCAN+rVV10 single point of a clean slab, with the search for lower states, in the DFT code (84 atoms): 2,561 s on 16 vCPUs (AMD EPYC).", "r²SCAN+rVV10 states of a free atom in the DFT code (1 atoms): 61 s on 8 vCPUs (AMD EPYC).", "r²SCAN+rVV10 points that settle a minimum, and its search for lower states, in the DFT code (85 atoms): 112 s on one H100.", "r²SCAN+rVV10 points that settle a saddle, and its search for lower states, in the DFT code, 3 runs (85 atoms): 122 to 150 s each on one H100.", "RPBE relaxation of a bulk metal in the DFT code (1 atoms): 9 s on 8 vCPUs (AMD EPYC).", "RPBE relaxation of a clean slab, 2 runs (84 atoms): 121 to 388 s each on 16 vCPUs (AMD EPYC).", "RPBE single point of a clean slab, with the search for lower states, in the DFT code (84 atoms): 353 s on 16 vCPUs (AMD EPYC).", "RPBE states of a free atom in the DFT code (1 atoms): 27 s on 8 vCPUs (AMD EPYC).", "RPBE points that settle a minimum, and its search for lower states, in the DFT code (85 atoms): 65 s on one H100.", "RPBE points that settle a saddle, and its search for lower states, in the DFT code, 3 runs (85 atoms): 55 to 94 s each on one H100."]}